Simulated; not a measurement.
{"formula": "TlFe2Se2", "space_group": "Cmcm", "property": "surface energy and band edges", "of": {"face": "(0 1 0)", "termination": "Tl, with Se at 1.89 Å beneath it as cut"}, "method": {"name": "r²SCAN on a slab, with HSE06 for the band edges that are marked so", "program": "dft", "known_error": "Magnets with a gap are untested, and on ten faces of other crystals ionisation energies were on average 0.8 eV too low in r²SCAN and 0.4 eV off in HSE06, and up to 1.7 and 1.1 too low."}, "notes": ["The slab was started in the crystal's magnetic order, and no other was tried at the face.", "The moments are sizes, for each element's outermost atoms, however deep those lie. Each is within a sphere whose radius is about 0.4 of its atom's shortest bond, so a change in that bond at the face changes the value by that alone.", "The cut parts a slightly buckled plane of atoms, and a face that ends in the whole plane can have very different values.", "The cut breaks 26.6 Tl–Se (3.41 to 3.52 Å) bonds per nm², for the two new faces together.", "The slab's atoms weren't shaken in DFT, so any distortion that orders the orbitals at the face may have been missed. In our tests with a U on six faces whose ions have a choice of orbitals, shaking lowered two surface energies, by 12 and 23%.", "The slab is bare and stoichiometric. A learned potential (PET-OMat) chose its cut and starting positions, from which r²SCAN relaxed it, with its middle held. A reconstruction may have been missed.", "The remaining notes are on the crystal's structure and ground state.", "The ground state's band edges weren't searched for again with spin–orbit coupling, so its gap with that may be too wide. The ground state's two gaps alone don't show whether spin–orbit coupling has inverted the bands.", "In square sheets of Fe in tetrahedra, r²SCAN gives moments that are too large, and often a gap. Real crystals with such sheets are mostly metals, with smaller moments or, as in FeSe and LiFeAs, no magnetic order.", "r²SCAN can choose the wrong magnetic order, or give one to a crystal that really has none.", "r²SCAN puts the magnetic metals Cr, Fe and Co too low in energy beside many of their compounds, so this crystal's energy above the hull may be too high."], "caution": "Some of these results are doubtful; see the notes after them.", "structure": {"cell": {"a": 5.534, "b": 14.499, "c": 5.436}, "sites": [["Tl", "4c", 0, 0.2464, 0.25], ["Fe", "8e", 0.2264, 0, 0], ["Se", "4c", 0, 0.5989, 0.25], ["Se", "4c", 0, 0.8839, 0.25]], "relaxed_in": "r²SCAN", "starting_structure": "a calculated one from the Materials Project", "slab": {"atoms": 60, "thickness_A": 21.7, "surface_cell": {"a": 5.44, "b": 11.07, "gamma": 90.0}}}, "values": {"surface_energy_J_per_m2": 0.18, "ionisation_energy_eV": 2.86, "electron_affinity_eV": 2.64, "ionisation_energy_hse06_eV": 3.6, "electron_affinity_hse06_eV": 2.59, "gap_at_face_eV": 0.22, "tensile_surface_stress_averaged_over_directions_N_per_m": 0.0, "outer_atoms_move_out_from_slab_middle_A": {"Tl": -0.45}, "moment_within_spheres_of_topmost_atoms_μB": {"Fe": 3.04}, "their_moment_within_spheres_in_the_crystal_μB": {"Fe": 3.04}}, "ground_state": {"method": "r²SCAN", "program": "dft", "energy_above_hull_meV_per_atom": 26, "magnetic_order": "antiferromagnetic", "kind_of_order_is_decided_in_this_method": false}, "notes_on_the_results": {"notes": ["The values leave out spin–orbit coupling, which takes the crystal's gap from 0.22 to 0.20 eV, and can move both band edges. If it inverts the bands, the real face may have states that cross the gap.", "The remaining notes are on the crystal's structure and ground state.", "The crystal's relaxation began in space group I4/mmm with 5 atoms in the primitive cell, and didn't keep that symmetry.", "The magnetic order is undecided, since the states that were compared may fill their orbitals differently."]}, "run_times": {"this_property": ["The learned potential PET-OMat, first guess at the structure, which DFT may not use (20 atoms): 12 s on 4 vCPUs (AMD EPYC).", "The learned potential PET-OMat, screening and relaxations of candidate slabs, 4 runs: from 2.5 min (at most 96 atoms, 1 face) to 5.1 min (at most 96 atoms, 9 faces) on 16 vCPUs (Intel Xeon), summing to 16 min.", "r²SCAN relaxation in a fixed cell, 6 runs (spin-polarised, cell with vacuum): from 29 s (40 atoms, 10 k-points, 5 steps) to 22 min (80 atoms, 9 k-points, 12 steps) on 16 vCPUs, summing to 64 min.", "r²SCAN single point, 11 runs (spin-polarised): from 33 s (20 atoms, 90 k-points) to 12 min (120 atoms, 12 k-points, cell with vacuum) on 16 vCPUs, summing to 34 min.", "r²SCAN single point with band energies, 4 runs (spin-polarised): from 18 s (20 atoms, 50 k-points, bands at 1 k-point) to 44 min (120 atoms, 12 k-points, bands at 17 k-points, cell with vacuum) on 16 vCPUs, summing to 57 min.", "r²SCAN single point with band energies (20 atoms, 18 k-points, bands at 1 k-point, spin-polarised): 39 s on 4 vCPUs (Intel Xeon).", "HSE06 single point with band energies (20 atoms, 18 k-points, bands at 4 k-points, spin-polarised): 2.2 min on 16 vCPUs (Intel Xeon).", "HSE06 single point, 2 runs (spin-polarised, cell with vacuum): 20 min (40 atoms, 6 k-points) and 24 min (60 atoms, 4 k-points) on 16 vCPUs (Intel Xeon).", "Together these used 58 vCPU-hours.", "These runs were for 3 cuts of its faces together."]}}